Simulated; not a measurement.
{"step": "Zn(C2H5)2* → Zn(C2H5)* + C2H5*", "face": "Ir(111)", "about": "Part of a network of reactions for the thermal atomic layer deposition of Ir on itself. The slab was cut from the crystal at rev-vdW-DF2's lattice (a = 3.859 Å), and is 11.1 Å thick, with its lowest 67% of atoms held. In rev-vdW-DF2's tests of this slab with Cl, CO and an adatom, a finer k-mesh than the energies' moved an energy of adsorption by up to 0.02 eV (1.0%), a wider cell (where the site was the same) by 0.05 eV (2.3%), and more held layers by 0.06 eV (2.9%), where the percentages are of those energies' mean size.", "method": "Plane-wave PAW DFT in our DFT code. rev-vdW-DF2 made the structures and vibrations, from starts that learned potentials proposed, and r²SCAN+rVV10, optB88-vdW and RPBE are single points on those structures. optB88-vdW is close kin to rev-vdW-DF2, so their agreement shows little, and RPBE has no dispersion, so it binds large fragments too weakly. A star marks what is adsorbed. Each fragment is alone in its cell on a clean face, where a film that grows is crowded and rough. Energies are electronic, with no zero-point energy unless they say so. The slab is Ir96, with its lowest 64 atoms held, in a cell of 1.03 nm² by 30 Å, with a dipole correction. Its k-mesh is 2×2 shifted for structures and 3×3 shifted for energies, which are extrapolated from a Gaussian smearing of 0.2 eV. Each energy had a search for lower electronic states. rev-vdW-DF2's also tested for a magnet, and the other methods have spin only where it found one. Wavenumbers are with the slab held still, so by the reduced mass the stretch of a bond to one of its atoms is too low, by up to about half where that atom is much the lighter. Reactants and products are each at their lowest found, and apart, from runs that aren't among those timed here. For a metal complex that any cycle doses, a whole silane, H2, O2, O3 and N2O, that is only among the forms in which it lands from the gas. Free molecules and solids were relaxed in rev-vdW-DF2 too, in cells and meshes of their own, and each method has one cutoff for them and the slab. Atoms count as bonded within 1.22 times the sum of their covalent radii plus 0.1 Å, and hollows of different stacking aren't told apart.", "search": "The learned potential PET-MAD began 18 scans and 40 guesses with the bonds half made, and refined the lowest, which it also tried at 24 other places. Another learned potential climbed from 32 copies of the lowest tops. DFT tried 4 of the lowest paths, and a lower one may exist. Moves between sites and conformers are taken to be faster than the step. One calculator jumped between all these structures, which is the likely cause of any warning on its trajectory's energy.", "known_errors": ["Against 15 barriers of small molecules on Ru, Rh, Ir and NiAl, derived from measurements (three are those of functionals that match molecular beams, one of them RPBE), the mean absolute error was 0.41 eV (46% of the mean size) in rev-vdW-DF2, 0.50 (55%) in r²SCAN+rVV10, 0.35 (39%) in optB88-vdW and 0.16 (18%) in RPBE. On average rev-vdW-DF2 put the 7 from the gas 0.56 eV (77%) too low, the 5 splittings on the surface 0.29 eV (31%) too low and the 3 recombinations 0.28 eV (22%) too high. In rev-vdW-DF2, 29 differences between them of over 0.2 eV (0.87 on average) were 58% off, and 86% had the right sign. So rev-vdW-DF2 missed our pass mark (0.2 eV and 25%, with differences under 50% off and 85% right in sign). RPBE met it. Trends between faces are barely tested. No measured case had a halogen, a precursor or a large ligand, or was on Mo or a silicide.", "In all 26 whole reactions that were checked against tabulated enthalpies (of metal halides, carbonyls and RuO₄), all four methods put the way from the gaseous precursor to the film too far uphill, by a mean 1.6 to 1.9 eV a molecule (47% to 57% of the mean size). Their spread doesn't show this error, and how it's shared among the steps is unknown.", "A random 162 steps were searched again on PET-MAD alone, about three times as hard and from another seed. In rev-vdW-DF2 its top was over 0.1 eV lower (about 14% of a typical barrier) in 24, and that much higher in 11. Only 10 of the lower ones were converged saddles that lead to the products, and those were at most 0.5 eV lower.", "As a test of the program alone, VASP made r²SCAN+rVV10 single points on the same structures for 1099 steps of smaller fragments without spin. Its barriers differed from our DFT code's by a mean 0.004 eV (0.6% of their mean size), and by at most 0.03."], "outcome": "The top is a saddle that was converged on DFT's forces, with a negative curvature along its mode. DFT relaxations from its two sides gave the structures before and after it. Those could stop at 0.05 eV/Å, so either may be a shelf and no true minimum.", "top_above_the_reactants_eV": {"rev-vdW-DF2": 0.03, "r²SCAN+rVV10": 0.11, "optB88-vdW": 0.01, "RPBE": 0.03, "range": "0.10 eV, of values near zero (0.10 eV without RPBE)"}, "top_above_the_free_molecule_eV": {"rev-vdW-DF2": -1.84, "r²SCAN+rVV10": -2.41, "optB88-vdW": -1.8, "RPBE": -0.01, "range": "2.40 eV, 158% of their mean size (0.61 eV without RPBE)", "signs": "too near zero to tell"}, "reaction_energy_eV": {"rev-vdW-DF2": -0.72, "r²SCAN+rVV10": -0.47, "optB88-vdW": -0.82, "RPBE": -1.34, "range": "0.87 eV, 104% of their mean size (0.35 eV without RPBE)", "signs": "agree"}, "rates": {"about": "By transition-state theory, at kT/h over the highest in free energy of the top and the two sides, with no tunnelling, diffusion or count of equivalent paths. Where two fragments meet, a constant is per site, and is to be multiplied by both coverages. The adsorbate's atoms vibrate harmonically on a rigid slab, with imaginary modes and those under 50 cm⁻¹ raised to that, which understates the entropy of what is loosely bound.", "°C": [200, 300, 400], "forward": {"rev-vdW-DF2_zero_point_change_to_the_top_eV": -0.01, "rev-vdW-DF2_prefactor_over_the_top_at_300_°C_per_s": "2.8e+12", "log10_rate_constant_per_s": {"rev-vdW-DF2": [12.2, 12.2, 12.3], "r²SCAN+rVV10": [11.4, 11.6, 11.7], "optB88-vdW": [12.4, 12.4, 12.4], "RPBE": [12.2, 12.2, 12.3], "range": [1.0, 0.8, 0.7], "range_without_RPBE": [1.0, 0.8, 0.7]}}, "backward": {"rev-vdW-DF2_zero_point_change_to_the_top_eV": -0.04, "rev-vdW-DF2_prefactor_over_the_top_at_300_°C_per_s": "2.8e+10", "log10_rate_constant_per_s": {"rev-vdW-DF2": [2.9, 4.2, 5.1], "r²SCAN+rVV10": [4.7, 5.7, 6.4], "optB88-vdW": [2.1, 3.5, 4.5], "RPBE": [-3.7, -1.2, 0.5], "range": [8.4, 6.9, 5.9], "range_without_RPBE": [2.6, 2.2, 1.9]}}, "from_the_gas": {"about": "Of an ideal gas that is trapped at every collision, and then either leaves or takes this step, on 15 sites a nm².", "collisions_per_site_and_s_at_10_Pa": [7300.0, 6600.0, 6100.0], "log10_chance_per_collision": {"rev-vdW-DF2": [0.0, 0.0, 0.0], "r²SCAN+rVV10": [0.0, 0.0, 0.0], "optB88-vdW": [0.0, 0.0, 0.0], "RPBE": [-6.1, -6.1, -6.0], "range": [6.1, 6.1, 6.0], "range_without_RPBE": [0.0, 0.0, 0.0]}}}, "in_rev-vdW-DF2": {"apart": {"Zn(C2H5)2*": "Zn to 3 Ir; C to 1 Ir (×2)", "Zn(C2H5)*": "Zn to 3 Ir", "C2H5*": "C to 1 Ir"}, "along_the_path": {"before": {"eV_against_the_top_on_the_structures_mesh": -0.05, "parting_Zn1–C2_Å": 2.36, "bonded": "Zn to 3 Ir; C to 1 Ir (×2)"}, "top": {"eV_against_the_top_on_the_structures_mesh": 0.0, "parting_Zn1–C2_Å": 2.75, "bonded": "Zn to 3 Ir; C to 1 Ir (×2)"}, "after": {"eV_against_the_top_on_the_structures_mesh": -0.68, "parting_Zn1–C2_Å": 4.5, "bonded": "Zn to 3 Ir; C to 1 Ir (×2)"}}, "at_the_top": {"bonds_to_the_slab_Å": {"Zn1–Ir(s)": [2.38, 2.57, 3.0], "C2–Ir(s)": [2.15], "C9–Ir(s)": [2.23]}, "own_bonds_Å": {"C2–C5": 1.52, "Zn1–C9": 2.27, "C9–C12": 1.53}, "bader_charge_e": 0.23, "bader_charges_e": {"Zn1": 0.59, "C2": -0.12, "C5": 0.02, "C9": -0.21, "C12": 0.02}, "work_function_eV": {"clean": 5.75, "with_it": 4.49}, "d_band_centre_of_the_bonded_atoms_when_clean_eV": -2.13, "largest_move_of_a_slab_atom_Å": 0.23, "wavenumbers_cm-1": "49i 74 93 105 113 123 155 193 223 230 242 261 275 396 432 597 632 874 886 939 942 996 997 1159 1161 1167 1175 1344 1351 1376 1392 1404 1412 1416 1418 2582 2627 2852 2870 2899 2927 2931 2934 2975 2983", "structure_Å": "Zn1 0.00 0.00 2.07; C2 2.45 -1.23 2.30; H3 1.50 -1.11 2.89; H4 2.63 -2.32 2.42; C5 3.56 -0.44 2.98; H6 3.45 0.65 2.85; H7 4.54 -0.71 2.56; H8 3.59 -0.66 4.06; C9 0.91 2.06 2.37; H10 1.89 2.56 2.41; H11 1.12 1.22 3.11; C12 -0.18 2.94 2.98; H13 -0.27 3.90 2.42; H14 -1.17 2.47 2.97; H15 0.07 3.21 4.02; Ir(s) -0.68 -0.94 -0.01; Ir(s) 2.16 -0.91 0.19; Ir(s) 0.77 1.59 0.20"}}, "notes": ["Past the top further bonds part, to give Zn* + 2 C2H5*, so the path doesn't end at the equation's products, and any backward rate follows only from detailed balance."], "doubts": ["Some of these results are doubtful; see the notes after them."], "notes_on_the_results": {"doubts": ["On PET-MAD the molecule broke as it landed in 100 of 112 tries, so it probably also has a faster way to split than this one."]}, "run_times": ["a search for a fragment's poses with the learned potential PET-MAD (111 atoms): 2,425 s on 16 vCPUs (Intel Xeon).", "a search for a step's saddles with the learned potential PET-MAD (111 atoms): 3,638 s on 16 vCPUs (Intel Xeon).", "rev-vdW-DF2 search for a saddle and its ends in our DFT code, with the learned potential PET-MAD choosing the steps, 2 runs (111 atoms): 736 to 1,813 s each on 16 vCPUs (AMD EPYC).", "rev-vdW-DF2 relaxation of a slab in our DFT code (96 atoms): 58 s on 16 vCPUs (AMD EPYC).", "rev-vdW-DF2 single point on a slab in our DFT code, with a search for lower electronic states, 3 runs (96 to 111 atoms): 37 to 581 s each on 16 vCPUs (AMD EPYC).", "r²SCAN+rVV10 single point on a slab in our DFT code, with a search for lower electronic states, 2 runs (96 to 111 atoms): 276 to 314 s each on 16 vCPUs (AMD EPYC).", "optB88-vdW single point on a slab in our DFT code, with a search for lower electronic states, 2 runs (96 to 111 atoms): 70 to 97 s each on 16 vCPUs (AMD EPYC).", "RPBE single point on a slab in our DFT code, with a search for lower electronic states, 2 runs (96 to 111 atoms): 52 to 117 s each on 16 vCPUs (AMD EPYC, Intel Xeon).", "searches for saddles and their ends with a learned potential, and not DFT (111 atoms): 8 s on one shared H100.", "rev-vdW-DF2 force constants of an adsorbate by finite differences in our DFT code, 3 runs (111 atoms): 788 to 1,339 s each on 16 vCPUs (AMD EPYC, Intel Xeon)."]}